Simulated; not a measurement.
{"formula": "Sc5TaRu6", "space_group": "Cmmm", "property": "optical response and colour of a metal", "method": {"name": "r²SCAN", "program": "dft", "known_error": "In our tests on 21 metals, its reflectance near 633 nm missed the measured one by 4 percentage points in the median, but by 19 to 28 in copper, TiN and AuAl₂, and in an earlier test by 38 in VN."}, "notes": ["The spectrum is that of independent particles, without local fields or spin–orbit coupling. The free electrons' damping isn't calculated, but taken as 0.1 eV. The transitions between bands are smeared by 0.1 eV, and their lifetimes, which would smooth peaks and dips, are left out.", "A reflectance is a flat surface's at normal incidence, and the colour is that of its mirror reflection in daylight. They and ε are means over polarisations. The film is free-standing and has that mean ε, and the sunlight is AM1.5G. The sphere is far smaller than the wavelength, and a value for a range is a mean over photon energy. The dip is the lowest clear local minimum from 390 to 750 nm, and its place is only rough.", "The lowest plasmon is taken as the first energy at which ε₁ rises through zero with an ε₂ under 2, or under 5 if that zero is sharp. The strongest peak of energy loss can lie far higher. Over 8 eV ε₁ often grazes zero, so the plasmon can be many eV wide, and another zero could have counted. Its energy hasn't been tested against measurement."], "structure": {"cell": {"a": 4.503, "b": 13.498, "c": 6.371}, "sites": [["Sc", "2a", 0, 0, 0], ["Sc", "4i", 0, 0.3335, 0], ["Sc", "4j", 0, 0.3323, 0.5], ["Ta", "2d", 0, 0, 0.5], ["Ru", "4l", 0, 0.5, 0.2598], ["Ru", "8n", 0, 0.1623, 0.2548]], "relaxed_in": "r²SCAN", "starting_structure": "a calculated one from the Alexandria database"}, "values": {"unscreened_plasma_energy_of_free_electrons_eV": 6.28, "least_unscreened_plasma_energy_over_polarisations_eV": 6.21, "polarisation_of_plasmon_and_onset": "none, as they are those of the mean ε", "lowest_plasmon_eV": 11.41, "interband_onset_eV": null, "reflectance_percent": {"450 nm": 45, "550 nm": 47, "633 nm": 44, "650 nm": 42}, "permittivity_at_633_nm": {"ε1": 9.9, "ε2": 15}, "dip_in_reflectance": {"wavelength_nm": 730, "reflectance_percent": 37}, "interband_ε2": {"0.5 eV": 32, "0.75 eV": 14, "1 eV": 5.6, "1.25 eV": 4.1, "1.5 eV": 9.5, "2 eV": 15, "3 eV": 16, "5 eV": 13}, "colour_CIELAB": {"L*": 74, "a*": -3, "b*": 1, "C*": 3}, "sunlight_absorbed_by_an_opaque_piece_percent": 44, "daylight_through_a_10_nm_film_percent": 25, "width_of_hyperbolic_range_eV": 0.0, "absorption_of_a_small_sphere_in_water_um2_per_um3": {"400 to 700 nm": 11, "700 to 1350 nm": 9.4}, "mean_interband_ε2_from_800_to_2500_nm": 11}, "ground_state": {"method": "r²SCAN", "program": "dft", "energy_above_hull_meV_per_atom": 0, "magnetic_order": "none"}, "notes_on_the_results": {"notes": ["The free electrons' plasma energy is 6.28 eV (6.4 along a, 6.2 along b and 6.3 along c). The mean ε₁ first rises through zero at 1.42 eV, but with an ε₂ of 8.6 that is too damped to count as a plasmon. The lowest zero that is sharp, or has little loss, is the plasmon at 11.41 eV.", "Up to 8 eV, the mean ε₂ of the transitions between bands has a local peak of 23 at 3.8 eV. It is already over 1 at 0.3 eV, the lowest energy that is looked at, so no onset is given. A clear window, in which it stays under 1 just above the plasmon, is looked for only where the plasmon lies under 5 eV.", "Between 0.5 and 5 eV, a small sphere of it in water absorbs with its most prominent peak at 1.34 eV, where its cross-section for each volume is 21 μm² per μm³ and ε is −4.0 + 6.5i. By 5 eV that cross-section has risen further, to 38. The sphere's plasmon needs ε₁ near −3.5 and a small ε₂.", "From 3.94 eV to 4.03 eV, ε₁ is negative for one polarisation and positive for another. But to count as hyperbolic it has to be larger in size than ε₂ in both, and no such range is 0.05 eV wide. Within that stretch it comes nearest at 3.98 eV, where ε is 0.38 + 21i along a, −0.69 + 21i along b and 0.63 + 22i along c."]}, "run_times": {"this_property": ["r²SCAN single point with independent-particle optics (12 atoms, 320 k-points, 80-point k-mesh for the optics, 203 bands, k·p interpolation between the k-points): 2.1 min on 4 vCPUs (AMD EPYC)."]}}